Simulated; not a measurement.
{"material": "amorphous Ti₀.₆Ba₀.₄O₁.₆ on 4H-SiC", "family": "amorphous insulators on GaN and silicon carbide", "design": {"channel": "4H-SiC", "host": "Ti", "guest": "Ba", "share": 0.4, "nitrogen": 0}, "what": "one periodic stack of amorphous Ti₀.₆Ba₀.₄O₁.₆ and 4H-SiC(0001), with two interfaces", "formula": "Ba14Ti21C120H24O68Si120", "method": "Quenched from the melt with the learned potential PET-MAD, and partly relaxed in r²SCAN with the channel's inner planes held. The barriers use this stack's line-up, HSE06 edges for the channel, and dielectric-dependent PBE0 edges for the vibrating glass. The channel is two mirrored halves, whose backs are capped with hydrogen and face each other across a gap.", "check_against_measurements": {"summary": "Barriers for holes were compared with 18 photoemission values from three groups, mostly of simple oxides on GaN. A change of insulator within one group's values was 0.63 eV off, against 1.03 eV for predicting no change, but among the metal oxides alone it was hardly better than predicting no change. Barriers for electrons failed the same check (1.6 eV off, no better than no change), and oxynitrides, the interface's own dipole and the other properties are unchecked.", "properties": {"barrier for holes": {"bar": "missed, with an error in a change of 0.63 eV, where 0.5 was allowed and predicting no change gives 1.03", "least_change_taken_as_resolved": "0.65 eV"}}, "failed": {"barrier for electrons": "an error in a change of 1.63 eV, against a bar of 0.50 and 1.60 for predicting no change"}}, "known_limit": "Against 12 measured cases on GaN and SiC, ten of this method's conduction edges were within about 0.8 eV, as often high as low. MgO's was about 3 eV too low, and that of an oxide of Al and Ti 1.5 eV too high. So a change in the barrier for electrons between insulators was no better than predicting none.", "caveats": ["By our own rule, a cell is partly crystallised if its cations' strongest Bragg peak is over half a perfect crystal's. Glassy ones have 0.15 to 0.4 of it, and some lie between.", "The hybrid's gaps of these glasses can miss those of real films by about 2 eV either way. Silica's is 9.9 eV against a measured 8.9 (Afanas'ev and Stesmans, 2000), and MgO's barriers on GaN are 2.3 eV for holes and 0.1 for electrons, against a measured 1.2 and 2.8 (Supardan and colleagues, 2019)."], "quench_ps": 13.8, "partly_crystallised": false, "strongest_bragg_peak_of_the_cations": 0.239, "barriers_ev": {"electrons": 0.629, "holes": 1.944}, "r2scan_gap_at_one_k_point_ev": 2.275, "largest_force_left_ev_angstrom": 0.124, "structure_from_learned_potential": {"lattice_angstrom": [[9.228, 5.328, 0.0], [-9.228, 5.328, 0.0], [0.0, 0.0, 47.385]], "sites_fractional": [["Si", 0.9974, 0.5022, 0.5775], ["Si", 0.1632, 0.8324, 0.5782], ["Si", 0.9988, 0.0034, 0.5772], ["Si", 0.1644, 0.3354, 0.578], ["Si", 0.3346, 0.6686, 0.5808], ["Si", 0.3344, 0.1666, 0.5784], ["Si", 0.4971, 0.499, 0.5809], ["Si", 0.6656, 0.8425, 0.5794], ["Si", 0.5012, 0.0013, 0.5771], ["Si", 0.6649, 0.3322, 0.5776], ["Si", 0.8325, 0.6724, 0.5788], ["Si", 0.8327, 0.1672, 0.5762], ["C", 0.1663, 0.6673, 0.5658], ["C", 0.3316, 0.9991, 0.5653], ["C", 0.1679, 0.1692, 0.5656], ["C", 0.3323, 0.5011, 0.5661], ["C", 0.4982, 0.834, 0.565], ["C", 0.4992, 0.334, 0.5653], ["C", 0.6641, 0.6705, 0.5669], ["C", 0.8332, 0.0015, 0.5642], ["C", 0.6668, 0.1681, 0.5638], ["C", 0.8308, 0.5029, 0.5656], ["C", 0.9994, 0.8361, 0.5646], ["C", 0.9989, 0.336, 0.5644], ["Si", 0.1671, 0.6668, 0.5256], ["Si", 0.3328, 0.9996, 0.5252], ["Si", 0.1673, 0.1674, 0.5253], ["Si", 0.3335, 0.5006, 0.526], ["Si", 0.4995, 0.8328, 0.5254], ["Si", 0.4997, 0.3337, 0.5254], ["Si", 0.6657, 0.6674, 0.5262], ["Si", 0.8329, 0.9995, 0.5248], ["Si", 0.6665, 0.1668, 0.5246], ["Si", 0.8327, 0.5006, 0.5253], ["Si", 0.9997, 0.8336, 0.525], ["Si", 0.0002, 0.3342, 0.5248], ["C", 0.1667, 0.5, 0.512], ["C", 0.3333, 0.8333, 0.512], ["C", 0.1667, 1.0, 0.512], ["C", 0.3333, 0.3333, 0.512], ["C", 0.5, 0.6667, 0.512], ["C", 0.5, 0.1667, 0.512], ["C", 0.6667, 0.5, 0.512], ["C", 0.8333, 0.8333, 0.512], ["C", 0.6667, 1.0, 0.512], ["C", 0.8333, 0.3333, 0.512], ["C", 0.0, 0.6667, 0.512], ["C", 0.0, 0.1667, 0.512], ["Si", 0.1667, 0.5, 0.4721], ["Si", 0.3333, 0.8333, 0.4721], ["Si", 0.1667, 1.0, 0.4721], ["Si", 0.3333, 0.3333, 0.4721], ["Si", 0.5, 0.6667, 0.4721], ["Si", 0.5, 0.1667, 0.4721], ["Si", 0.6667, 0.5, 0.4721], ["Si", 0.8333, 0.8333, 0.4721], ["Si", 0.6667, 1.0, 0.4721], ["Si", 0.8333, 0.3333, 0.4721], ["Si", 0.0, 0.6667, 0.4721], ["Si", 0.0, 0.1667, 0.4721], ["C", 0.1667, 0.6667, 0.4587], ["C", 0.3333, 0.0, 0.4587], ["C", 0.1667, 0.1667, 0.4587], ["C", 0.3333, 0.5, 0.4587], ["C", 0.5, 0.8333, 0.4587], ["C", 0.5, 0.3333, 0.4587], ["C", 0.6667, 0.6667, 0.4587], ["C", 0.8333, 0.0, 0.4587], ["C", 0.6667, 0.1667, 0.4587], ["C", 0.8333, 0.5, 0.4587], ["C", 0.0, 0.8333, 0.4587], ["C", 0.0, 0.3333, 0.4587], ["Si", 0.1667, 0.6667, 0.4189], ["Si", 0.3333, 0.0, 0.4189], ["Si", 0.1667, 0.1667, 0.4189], ["Si", 0.3333, 0.5, 0.4189], ["Si", 0.5, 0.8333, 0.4189], ["Si", 0.5, 0.3333, 0.4189], ["Si", 0.6667, 0.6667, 0.4189], ["Si", 0.8333, 0.0, 0.4189], ["Si", 0.6667, 0.1667, 0.4189], ["Si", 0.8333, 0.5, 0.4189], ["Si", 0.0, 0.8333, 0.4189], ["Si", 0.0, 0.3333, 0.4189], ["C", 1.0, 0.5, 0.4057], ["C", 0.1667, 0.8333, 0.4057], ["C", 0.0, 0.0, 0.4057], ["C", 0.1667, 0.3333, 0.4057], ["C", 0.3333, 0.6667, 0.4057], ["C", 0.3333, 0.1667, 0.4057], ["C", 0.5, 0.5, 0.4057], ["C", 0.6667, 0.8333, 0.4057], ["C", 0.5, 1.0, 0.4057], ["C", 0.6667, 0.3333, 0.4057], ["C", 0.8333, 0.6667, 0.4057], ["C", 0.8333, 0.1667, 0.4057], ["Si", 1.0, 0.5, 0.3658], ["Si", 0.1667, 0.8333, 0.3658], ["Si", 0.0, 0.0, 0.3658], ["Si", 0.1667, 0.3333, 0.3658], ["Si", 0.3333, 0.6667, 0.3658], ["Si", 0.3333, 0.1667, 0.3658], ["Si", 0.5, 0.5, 0.3658], ["Si", 0.6667, 0.8333, 0.3658], ["Si", 0.5, 1.0, 0.3658], ["Si", 0.6667, 0.3333, 0.3658], ["Si", 0.8333, 0.6667, 0.3658], ["Si", 0.8333, 0.1667, 0.3658], ["C", 0.1667, 0.6667, 0.3525], ["C", 0.3333, 0.0, 0.3525], ["C", 0.1667, 0.1667, 0.3525], ["C", 0.3333, 0.5, 0.3525], ["C", 0.5, 0.8333, 0.3525], ["C", 0.5, 0.3333, 0.3525], ["C", 0.6667, 0.6667, 0.3525], ["C", 0.8333, 0.0, 0.3525], ["C", 0.6667, 0.1667, 0.3525], ["C", 0.8333, 0.5, 0.3525], ["C", 0.0, 0.8333, 0.3525], ["C", 0.0, 0.3333, 0.3525], ["H", 0.1667, 0.6667, 0.3299], ["H", 0.3333, 0.0, 0.3299], ["H", 0.1667, 0.1667, 0.3299], ["H", 0.3333, 0.5, 0.3299], ["H", 0.5, 0.8333, 0.3299], ["H", 0.5, 0.3333, 0.3299], ["H", 0.6667, 0.6667, 0.3299], ["H", 0.8333, 0.0, 0.3299], ["H", 0.6667, 0.1667, 0.3299], ["H", 0.8333, 0.5, 0.3299], ["H", 0.0, 0.8333, 0.3299], ["H", 0.0, 0.3333, 0.3299], ["Si", 0.0018, 0.5015, 0.9992], ["Si", 0.1689, 0.8359, 0.9995], ["Si", 0.0011, 0.0021, 0.9996], ["Si", 0.1678, 0.3335, 0.0008], ["Si", 0.3363, 0.6708, 0.0005], ["Si", 0.3367, 0.1712, 0.0007], ["Si", 0.4985, 0.5004, 0.0008], ["Si", 0.6674, 0.8377, 0.0001], ["Si", 0.5006, 0.0026, 0.9999], ["Si", 0.6675, 0.3365, 0.9997], ["Si", 0.8364, 0.6701, 0.9997], ["Si", 0.8352, 0.1699, 0.9994], ["C", 0.1678, 0.669, 0.0129], ["C", 0.3347, 0.0023, 0.0132], ["C", 0.1678, 0.1678, 0.0135], ["C", 0.3337, 0.5021, 0.0137], ["C", 0.5012, 0.8368, 0.0132], ["C", 0.5019, 0.3362, 0.0135], ["C", 0.6676, 0.669, 0.013], ["C", 0.8351, 0.003, 0.0126], ["C", 0.6679, 0.1692, 0.0131], ["C", 0.8354, 0.5024, 0.0124], ["C", 0.0019, 0.8356, 0.013], ["C", 0.0009, 0.3348, 0.0132], ["Si", 0.1666, 0.6671, 0.0529], ["Si", 0.3335, 0.0002, 0.0531], ["Si", 0.1666, 0.1666, 0.0533], ["Si", 0.3333, 0.5004, 0.0534], ["Si", 0.5001, 0.834, 0.0532], ["Si", 0.5004, 0.3337, 0.0533], ["Si", 0.6669, 0.6671, 0.053], ["Si", 0.8337, 0.0006, 0.0529], ["Si", 0.6669, 0.1671, 0.053], ["Si", 0.8338, 0.5004, 0.0528], ["Si", 0.0003, 0.8337, 0.053], ["Si", 0.9999, 0.3335, 0.053], ["C", 0.1667, 0.5, 0.0663], ["C", 0.3333, 0.8333, 0.0663], ["C", 0.1667, 1.0, 0.0663], ["C", 0.3333, 0.3333, 0.0663], ["C", 0.5, 0.6667, 0.0663], ["C", 0.5, 0.1667, 0.0663], ["C", 0.6667, 0.5, 0.0663], ["C", 0.8333, 0.8333, 0.0663], ["C", 0.6667, 1.0, 0.0663], ["C", 0.8333, 0.3333, 0.0663], ["C", 0.0, 0.6667, 0.0663], ["C", 0.0, 0.1667, 0.0663], ["Si", 0.1667, 0.5, 0.1063], ["Si", 0.3333, 0.8333, 0.1063], ["Si", 0.1667, 1.0, 0.1063], ["Si", 0.3333, 0.3333, 0.1063], ["Si", 0.5, 0.6667, 0.1063], ["Si", 0.5, 0.1667, 0.1063], ["Si", 0.6667, 0.5, 0.1063], ["Si", 0.8333, 0.8333, 0.1063], ["Si", 0.6667, 1.0, 0.1063], ["Si", 0.8333, 0.3333, 0.1063], ["Si", 0.0, 0.6667, 0.1063], ["Si", 0.0, 0.1667, 0.1063], ["C", 0.1667, 0.6667, 0.1196], ["C", 0.3333, 0.0, 0.1196], ["C", 0.1667, 0.1667, 0.1196], ["C", 0.3333, 0.5, 0.1196], ["C", 0.5, 0.8333, 0.1196], ["C", 0.5, 0.3333, 0.1196], ["C", 0.6667, 0.6667, 0.1196], ["C", 0.8333, 0.0, 0.1196], ["C", 0.6667, 0.1667, 0.1196], ["C", 0.8333, 0.5, 0.1196], ["C", 0.0, 0.8333, 0.1196], ["C", 0.0, 0.3333, 0.1196], ["Si", 0.1667, 0.6667, 0.1594], ["Si", 0.3333, 0.0, 0.1594], ["Si", 0.1667, 0.1667, 0.1594], ["Si", 0.3333, 0.5, 0.1594], ["Si", 0.5, 0.8333, 0.1594], ["Si", 0.5, 0.3333, 0.1594], ["Si", 0.6667, 0.6667, 0.1594], ["Si", 0.8333, 0.0, 0.1594], ["Si", 0.6667, 0.1667, 0.1594], ["Si", 0.8333, 0.5, 0.1594], ["Si", 0.0, 0.8333, 0.1594], ["Si", 0.0, 0.3333, 0.1594], ["C", 1.0, 0.5, 0.1726], ["C", 0.1667, 0.8333, 0.1726], ["C", 0.0, 0.0, 0.1726], ["C", 0.1667, 0.3333, 0.1726], ["C", 0.3333, 0.6667, 0.1726], ["C", 0.3333, 0.1667, 0.1726], ["C", 0.5, 0.5, 0.1726], ["C", 0.6667, 0.8333, 0.1726], ["C", 0.5, 1.0, 0.1726], ["C", 0.6667, 0.3333, 0.1726], ["C", 0.8333, 0.6667, 0.1726], ["C", 0.8333, 0.1667, 0.1726], ["Si", 1.0, 0.5, 0.2125], ["Si", 0.1667, 0.8333, 0.2125], ["Si", 0.0, 0.0, 0.2125], ["Si", 0.1667, 0.3333, 0.2125], ["Si", 0.3333, 0.6667, 0.2125], ["Si", 0.3333, 0.1667, 0.2125], ["Si", 0.5, 0.5, 0.2125], ["Si", 0.6667, 0.8333, 0.2125], ["Si", 0.5, 1.0, 0.2125], ["Si", 0.6667, 0.3333, 0.2125], ["Si", 0.8333, 0.6667, 0.2125], ["Si", 0.8333, 0.1667, 0.2125], ["C", 0.1667, 0.6667, 0.2259], ["C", 0.3333, 0.0, 0.2259], ["C", 0.1667, 0.1667, 0.2259], ["C", 0.3333, 0.5, 0.2259], ["C", 0.5, 0.8333, 0.2259], ["C", 0.5, 0.3333, 0.2259], ["C", 0.6667, 0.6667, 0.2259], ["C", 0.8333, 0.0, 0.2259], ["C", 0.6667, 0.1667, 0.2259], ["C", 0.8333, 0.5, 0.2259], ["C", 0.0, 0.8333, 0.2259], ["C", 0.0, 0.3333, 0.2259], ["H", 0.1667, 0.6667, 0.2484], ["H", 0.3333, 0.0, 0.2484], ["H", 0.1667, 0.1667, 0.2484], ["H", 0.3333, 0.5, 0.2484], ["H", 0.5, 0.8333, 0.2484], ["H", 0.5, 0.3333, 0.2484], ["H", 0.6667, 0.6667, 0.2484], ["H", 0.8333, 0.0, 0.2484], ["H", 0.6667, 0.1667, 0.2484], ["H", 0.8333, 0.5, 0.2484], ["H", 0.0, 0.8333, 0.2484], ["H", 0.0, 0.3333, 0.2484], ["Ba", 0.5029, 0.5876, 0.7576], ["O", 0.1454, 0.8258, 0.6131], ["O", 0.1881, 0.5832, 0.8335], ["Ti", 0.5999, 0.5266, 0.8329], ["O", 0.7152, 0.4942, 0.8077], ["Ba", 0.0001, 0.2404, 0.8912], ["O", 0.5993, 0.3878, 0.7528], ["O", 0.1756, 0.8511, 0.9648], ["O", 0.8285, 0.6734, 0.965], ["O", 0.9981, 0.0039, 0.6122], ["O", 0.5007, 0.5032, 0.9659], ["O", 0.1869, 0.113, 0.7082], ["Ti", 0.8708, 0.9955, 0.8417], ["O", 0.7077, 0.0017, 0.8595], ["Ti", 0.8739, 0.2722, 0.6956], ["O", 0.262, 0.3415, 0.7513], ["O", 0.5001, 0.089, 0.7632], ["O", 0.2628, 0.3887, 0.8647], ["O", 0.5291, 0.0596, 0.6599], ["O", 0.5716, 0.4242, 0.864], ["O", 0.9294, 0.4291, 0.8726], ["Ti", 0.5034, 0.1838, 0.6346], ["O", 0.6587, 0.3171, 0.6126], ["O", 0.3338, 0.6678, 0.9656], ["O", 0.0869, 0.7963, 0.7079], ["O", 0.8269, 0.172, 0.9646], ["Ba", 0.192, 0.2524, 0.8061], ["Ti", 0.5802, 0.2805, 0.7841], ["Ti", 0.3303, 0.5509, 0.8458], ["O", 0.9866, 0.4923, 0.6128], ["Ba", 0.8044, 0.4989, 0.6538], ["O", 0.4926, 0.4896, 0.6147], ["Ti", 0.1786, 0.015, 0.9495], ["O", 0.8207, 0.2385, 0.6563], ["O", 0.1482, 0.7181, 0.888], ["Ba", 0.6767, 0.2486, 0.8559], ["O", 0.0858, 0.4304, 0.6629], ["Ba", 0.6111, 0.6873, 0.6508], ["O", 0.7204, 0.1118, 0.7103], ["Ba", 0.2568, 0.919, 0.8109], ["O", 0.1982, 0.0349, 0.9138], ["O", 0.3395, 0.6765, 0.6147], ["Ba", 0.887, 0.6052, 0.7424], ["O", 0.6477, 0.6465, 0.9161], ["Ba", 0.3959, 0.8501, 0.9088], ["O", 0.6947, 0.9445, 0.7536], ["Ti", 0.8855, 0.7116, 0.8105], ["Ti", 0.1797, 0.5027, 0.95], ["O", 0.1733, 0.3419, 0.9661], ["O", 0.4604, 0.721, 0.8629], ["O", 0.8474, 0.6902, 0.6133], ["O", 0.5072, 0.009, 0.965], ["Ba", 0.4153, 0.3769, 0.9088], ["Ti", 0.5435, 0.8879, 0.8404], ["O", 0.8985, 0.7848, 0.6642], ["Ti", 0.6615, 0.6679, 0.9517], ["O", 0.8364, 0.1668, 0.6107], ["O", 0.0153, 0.5008, 0.9647], ["Ba", 0.5082, 0.1825, 0.7128], ["Ti", 0.8397, 0.9305, 0.7793], ["O", 0.0131, 0.006, 0.965], ["O", 0.8298, 0.4072, 0.7036], ["O", 0.6625, 0.3286, 0.9651], ["O", 0.1407, 0.3256, 0.6127], ["O", 0.9462, 0.9835, 0.8742], ["O", 0.7792, 0.7421, 0.7736], ["O", 0.6466, 0.1551, 0.9129], ["Ti", 0.6657, 0.1714, 0.9489], ["O", 0.6983, 0.2028, 0.7983], ["O", 0.1569, 0.981, 0.6587], ["O", 0.3348, 0.1733, 0.966], ["O", 0.9603, 0.9258, 0.8114], ["O", 0.8863, 0.9235, 0.7125], ["O", 0.7099, 0.9501, 0.6674], ["Ti", 0.6131, 0.0225, 0.7806], ["O", 0.4332, 0.5258, 0.8161], ["Ti", 0.6828, 0.0423, 0.6394], ["O", 0.5694, 0.7471, 0.7081], ["Ti", 0.7154, 0.9254, 0.7116], ["O", 0.6689, 0.8761, 0.6135], ["O", 0.007, 0.0878, 0.7641], ["Ti", 0.0132, 0.8684, 0.6325], ["O", 0.7316, 0.9576, 0.8067], ["O", 0.5133, 0.3046, 0.6621], ["O", 0.7315, 0.7124, 0.8385], ["Ba", 0.2543, 0.2713, 0.6559], ["Ti", 0.1165, 0.1963, 0.7338], ["O", 0.5149, 0.0177, 0.6114], ["Ti", 0.9967, 0.3473, 0.6318], ["O", 0.4284, 0.229, 0.806], ["Ba", 0.2832, 0.7828, 0.6546], ["O", 0.2125, 0.4942, 0.9151], ["O", 0.4683, 0.8757, 0.801], ["O", 0.6624, 0.831, 0.9655], ["O", 0.344, 0.1602, 0.6134], ["O", 0.9758, 0.182, 0.8366], ["Ba", 0.9186, 0.7641, 0.8941], ["O", 0.0172, 0.7174, 0.787], ["Ti", 0.0442, 0.9181, 0.6937], ["Ti", 0.0632, 0.5987, 0.8596], ["O", 0.9825, 0.6999, 0.8424], ["O", 0.0287, 0.2725, 0.7125], ["O", 0.4442, 0.9677, 0.8525]]}, "structure_after_r2scan": {"lattice_angstrom": [[9.228, 5.328, 0.0], [-9.228, 5.328, 0.0], [0.0, 0.0, 47.385]], "sites_fractional": [["Si", 0.9982, 0.4982, 0.5781], ["Si", 0.1636, 0.8291, 0.5777], ["Si", 0.9988, 0.0, 0.5774], ["Si", 0.1652, 0.3316, 0.5777], ["Si", 0.3339, 0.6654, 0.5807], ["Si", 0.3358, 0.1646, 0.5784], ["Si", 0.496, 0.4956, 0.5809], ["Si", 0.665, 0.8388, 0.5793], ["Si", 0.5009, 0.9985, 0.5771], ["Si", 0.6653, 0.3297, 0.5776], ["Si", 0.8322, 0.6687, 0.5789], ["Si", 0.8319, 0.1632, 0.5758], ["C", 0.1657, 0.6638, 0.5658], ["C", 0.3318, 0.9968, 0.5653], ["C", 0.1683, 0.1658, 0.5656], ["C", 0.3321, 0.4984, 0.566], ["C", 0.4979, 0.8314, 0.565], ["C", 0.4999, 0.3321, 0.5653], ["C", 0.6638, 0.6673, 0.5671], ["C", 0.8332, 0.9982, 0.5642], ["C", 0.6666, 0.1656, 0.5639], ["C", 0.8319, 0.5001, 0.566], ["C", 0.9991, 0.833, 0.5647], ["C", 0.999, 0.3327, 0.5645], ["Si", 0.1668, 0.6659, 0.5256], ["Si", 0.3329, 0.9992, 0.5252], ["Si", 0.1675, 0.1667, 0.5253], ["Si", 0.3334, 0.5001, 0.5259], ["Si", 0.4994, 0.8324, 0.5254], ["Si", 0.4998, 0.3333, 0.5255], ["Si", 0.6657, 0.6668, 0.5262], ["Si", 0.8329, 0.9989, 0.5248], ["Si", 0.6664, 0.1664, 0.5246], ["Si", 0.8329, 0.5001, 0.5255], ["Si", 0.9995, 0.8332, 0.5251], ["Si", 0.0001, 0.3337, 0.5248], ["C", 0.1667, 0.5, 0.512], ["C", 0.3333, 0.8333, 0.512], ["C", 0.1667, 1.0, 0.512], ["C", 0.3333, 0.3333, 0.512], ["C", 0.5, 0.6667, 0.512], ["C", 0.5, 0.1667, 0.512], ["C", 0.6667, 0.5, 0.512], ["C", 0.8333, 0.8333, 0.512], ["C", 0.6667, 1.0, 0.512], ["C", 0.8333, 0.3333, 0.512], ["C", 0.0, 0.6667, 0.512], ["C", 0.0, 0.1667, 0.512], ["Si", 0.1667, 0.5, 0.4721], ["Si", 0.3333, 0.8333, 0.4721], ["Si", 0.1667, 1.0, 0.4721], ["Si", 0.3333, 0.3333, 0.4721], ["Si", 0.5, 0.6667, 0.4721], ["Si", 0.5, 0.1667, 0.4721], ["Si", 0.6667, 0.5, 0.4721], ["Si", 0.8333, 0.8333, 0.4721], ["Si", 0.6667, 1.0, 0.4721], ["Si", 0.8333, 0.3333, 0.4721], ["Si", 0.0, 0.6667, 0.4721], ["Si", 0.0, 0.1667, 0.4721], ["C", 0.1667, 0.6667, 0.4587], ["C", 0.3333, 0.0, 0.4587], ["C", 0.1667, 0.1667, 0.4587], ["C", 0.3333, 0.5, 0.4587], ["C", 0.5, 0.8333, 0.4587], ["C", 0.5, 0.3333, 0.4587], ["C", 0.6667, 0.6667, 0.4587], ["C", 0.8333, 0.0, 0.4587], ["C", 0.6667, 0.1667, 0.4587], ["C", 0.8333, 0.5, 0.4587], ["C", 0.0, 0.8333, 0.4587], ["C", 0.0, 0.3333, 0.4587], ["Si", 0.1667, 0.6667, 0.4189], ["Si", 0.3333, 0.0, 0.4189], ["Si", 0.1667, 0.1667, 0.4189], ["Si", 0.3333, 0.5, 0.4189], ["Si", 0.5, 0.8333, 0.4189], ["Si", 0.5, 0.3333, 0.4189], ["Si", 0.6667, 0.6667, 0.4189], ["Si", 0.8333, 0.0, 0.4189], ["Si", 0.6667, 0.1667, 0.4189], ["Si", 0.8333, 0.5, 0.4189], ["Si", 0.0, 0.8333, 0.4189], ["Si", 0.0, 0.3333, 0.4189], ["C", 1.0, 0.5, 0.4057], ["C", 0.1667, 0.8333, 0.4057], ["C", 0.0, 0.0, 0.4057], ["C", 0.1667, 0.3333, 0.4057], ["C", 0.3333, 0.6667, 0.4057], ["C", 0.3333, 0.1667, 0.4057], ["C", 0.5, 0.5, 0.4057], ["C", 0.6667, 0.8333, 0.4057], ["C", 0.5, 1.0, 0.4057], ["C", 0.6667, 0.3333, 0.4057], ["C", 0.8333, 0.6667, 0.4057], ["C", 0.8333, 0.1667, 0.4057], ["Si", 1.0, 0.5, 0.3658], ["Si", 0.1667, 0.8333, 0.3658], ["Si", 0.0, 0.0, 0.3658], ["Si", 0.1667, 0.3333, 0.3658], ["Si", 0.3333, 0.6667, 0.3658], ["Si", 0.3333, 0.1667, 0.3658], ["Si", 0.5, 0.5, 0.3658], ["Si", 0.6667, 0.8333, 0.3658], ["Si", 0.5, 1.0, 0.3658], ["Si", 0.6667, 0.3333, 0.3658], ["Si", 0.8333, 0.6667, 0.3658], ["Si", 0.8333, 0.1667, 0.3658], ["C", 0.1667, 0.6667, 0.3525], ["C", 0.3333, 0.0, 0.3525], ["C", 0.1667, 0.1667, 0.3525], ["C", 0.3333, 0.5, 0.3525], ["C", 0.5, 0.8333, 0.3525], ["C", 0.5, 0.3333, 0.3525], ["C", 0.6667, 0.6667, 0.3525], ["C", 0.8333, 0.0, 0.3525], ["C", 0.6667, 0.1667, 0.3525], ["C", 0.8333, 0.5, 0.3525], ["C", 0.0, 0.8333, 0.3525], ["C", 0.0, 0.3333, 0.3525], ["H", 0.1667, 0.6667, 0.3299], ["H", 0.3333, 0.0, 0.3299], ["H", 0.1667, 0.1667, 0.3299], ["H", 0.3333, 0.5, 0.3299], ["H", 0.5, 0.8333, 0.3299], ["H", 0.5, 0.3333, 0.3299], ["H", 0.6667, 0.6667, 0.3299], ["H", 0.8333, 0.0, 0.3299], ["H", 0.6667, 0.1667, 0.3299], ["H", 0.8333, 0.5, 0.3299], ["H", 0.0, 0.8333, 0.3299], ["H", 0.0, 0.3333, 0.3299], ["Si", 0.0007, 0.5003, 0.9991], ["Si", 0.1682, 0.8354, 0.9991], ["Si", 0.0003, 0.0014, 0.9998], ["Si", 0.1666, 0.3324, 0.0006], ["Si", 0.3336, 0.6678, 0.0001], ["Si", 0.3347, 0.1689, 0.0012], ["Si", 0.4977, 0.4988, 0.001], ["Si", 0.6659, 0.8367, 0.0001], ["Si", 0.499, 0.0004, 0.0003], ["Si", 0.6657, 0.3349, 0.9999], ["Si", 0.8358, 0.6687, 0.9998], ["Si", 0.8344, 0.1686, 0.9994], ["C", 0.1667, 0.6683, 0.0126], ["C", 0.3338, 0.0009, 0.0134], ["C", 0.1667, 0.1671, 0.0137], ["C", 0.3328, 0.5007, 0.0136], ["C", 0.4992, 0.8343, 0.0131], ["C", 0.5006, 0.3346, 0.0136], ["C", 0.6669, 0.6682, 0.0131], ["C", 0.8339, 0.0018, 0.0126], ["C", 0.6669, 0.168, 0.0131], ["C", 0.8341, 0.5009, 0.0123], ["C", 0.0011, 0.8346, 0.0129], ["C", 0.9999, 0.3337, 0.0131], ["Si", 0.1664, 0.6671, 0.0527], ["Si", 0.3333, 0.9998, 0.0531], ["Si", 0.1664, 0.1666, 0.0533], ["Si", 0.3331, 0.5001, 0.0532], ["Si", 0.4996, 0.8333, 0.0531], ["Si", 0.5001, 0.3334, 0.0534], ["Si", 0.6668, 0.6671, 0.053], ["Si", 0.8336, 0.0004, 0.0528], ["Si", 0.6668, 0.1669, 0.0529], ["Si", 0.8336, 0.5, 0.0527], ["Si", 0.0003, 0.8334, 0.0528], ["Si", 0.9997, 0.3332, 0.0529], ["C", 0.1667, 0.5, 0.0663], ["C", 0.3333, 0.8333, 0.0663], ["C", 0.1667, 1.0, 0.0663], ["C", 0.3333, 0.3333, 0.0663], ["C", 0.5, 0.6667, 0.0663], ["C", 0.5, 0.1667, 0.0663], ["C", 0.6667, 0.5, 0.0663], ["C", 0.8333, 0.8333, 0.0663], ["C", 0.6667, 1.0, 0.0663], ["C", 0.8333, 0.3333, 0.0663], ["C", 0.0, 0.6667, 0.0663], ["C", 0.0, 0.1667, 0.0663], ["Si", 0.1667, 0.5, 0.1063], ["Si", 0.3333, 0.8333, 0.1063], ["Si", 0.1667, 1.0, 0.1063], ["Si", 0.3333, 0.3333, 0.1063], ["Si", 0.5, 0.6667, 0.1063], ["Si", 0.5, 0.1667, 0.1063], ["Si", 0.6667, 0.5, 0.1063], ["Si", 0.8333, 0.8333, 0.1063], ["Si", 0.6667, 1.0, 0.1063], ["Si", 0.8333, 0.3333, 0.1063], ["Si", 0.0, 0.6667, 0.1063], ["Si", 0.0, 0.1667, 0.1063], ["C", 0.1667, 0.6667, 0.1196], ["C", 0.3333, 0.0, 0.1196], ["C", 0.1667, 0.1667, 0.1196], ["C", 0.3333, 0.5, 0.1196], ["C", 0.5, 0.8333, 0.1196], ["C", 0.5, 0.3333, 0.1196], ["C", 0.6667, 0.6667, 0.1196], ["C", 0.8333, 0.0, 0.1196], ["C", 0.6667, 0.1667, 0.1196], ["C", 0.8333, 0.5, 0.1196], ["C", 0.0, 0.8333, 0.1196], ["C", 0.0, 0.3333, 0.1196], ["Si", 0.1667, 0.6667, 0.1594], ["Si", 0.3333, 0.0, 0.1594], ["Si", 0.1667, 0.1667, 0.1594], ["Si", 0.3333, 0.5, 0.1594], ["Si", 0.5, 0.8333, 0.1594], ["Si", 0.5, 0.3333, 0.1594], ["Si", 0.6667, 0.6667, 0.1594], ["Si", 0.8333, 0.0, 0.1594], ["Si", 0.6667, 0.1667, 0.1594], ["Si", 0.8333, 0.5, 0.1594], ["Si", 0.0, 0.8333, 0.1594], ["Si", 0.0, 0.3333, 0.1594], ["C", 1.0, 0.5, 0.1726], ["C", 0.1667, 0.8333, 0.1726], ["C", 0.0, 0.0, 0.1726], ["C", 0.1667, 0.3333, 0.1726], ["C", 0.3333, 0.6667, 0.1726], ["C", 0.3333, 0.1667, 0.1726], ["C", 0.5, 0.5, 0.1726], ["C", 0.6667, 0.8333, 0.1726], ["C", 0.5, 1.0, 0.1726], ["C", 0.6667, 0.3333, 0.1726], ["C", 0.8333, 0.6667, 0.1726], ["C", 0.8333, 0.1667, 0.1726], ["Si", 1.0, 0.5, 0.2125], ["Si", 0.1667, 0.8333, 0.2125], ["Si", 0.0, 0.0, 0.2125], ["Si", 0.1667, 0.3333, 0.2125], ["Si", 0.3333, 0.6667, 0.2125], ["Si", 0.3333, 0.1667, 0.2125], ["Si", 0.5, 0.5, 0.2125], ["Si", 0.6667, 0.8333, 0.2125], ["Si", 0.5, 1.0, 0.2125], ["Si", 0.6667, 0.3333, 0.2125], ["Si", 0.8333, 0.6667, 0.2125], ["Si", 0.8333, 0.1667, 0.2125], ["C", 0.1667, 0.6667, 0.2259], ["C", 0.3333, 0.0, 0.2259], ["C", 0.1667, 0.1667, 0.2259], ["C", 0.3333, 0.5, 0.2259], ["C", 0.5, 0.8333, 0.2259], ["C", 0.5, 0.3333, 0.2259], ["C", 0.6667, 0.6667, 0.2259], ["C", 0.8333, 0.0, 0.2259], ["C", 0.6667, 0.1667, 0.2259], ["C", 0.8333, 0.5, 0.2259], ["C", 0.0, 0.8333, 0.2259], ["C", 0.0, 0.3333, 0.2259], ["H", 0.1667, 0.6667, 0.2484], ["H", 0.3333, 0.0, 0.2484], ["H", 0.1667, 0.1667, 0.2484], ["H", 0.3333, 0.5, 0.2484], ["H", 0.5, 0.8333, 0.2484], ["H", 0.5, 0.3333, 0.2484], ["H", 0.6667, 0.6667, 0.2484], ["H", 0.8333, 0.0, 0.2484], ["H", 0.6667, 0.1667, 0.2484], ["H", 0.8333, 0.5, 0.2484], ["H", 0.0, 0.8333, 0.2484], ["H", 0.0, 0.3333, 0.2484], ["Ba", 0.5454, 0.5733, 0.7587], ["O", 0.1474, 0.8203, 0.6127], ["O", 0.2239, 0.5605, 0.8412], ["Ti", 0.636, 0.5114, 0.8346], ["O", 0.7422, 0.4714, 0.8087], ["Ba", 0.0452, 0.2042, 0.8933], ["O", 0.6354, 0.3648, 0.7543], ["O", 0.176, 0.8529, 0.9643], ["O", 0.828, 0.6708, 0.9651], ["O", 0.9977, 0.9976, 0.6125], ["O", 0.5028, 0.5006, 0.9662], ["O", 0.2155, 0.1054, 0.7075], ["Ti", 0.9065, 0.9642, 0.8418], ["O", 0.7433, 0.99, 0.8574], ["Ti", 0.908, 0.2665, 0.6948], ["O", 0.303, 0.3316, 0.7515], ["O", 0.5443, 0.067, 0.7644], ["O", 0.308, 0.3674, 0.8721], ["O", 0.5326, 0.0493, 0.6604], ["O", 0.6319, 0.4314, 0.8676], ["O", 0.9504, 0.3974, 0.877], ["Ti", 0.508, 0.1777, 0.6346], ["O", 0.6613, 0.3143, 0.6127], ["O", 0.3276, 0.6597, 0.9652], ["O", 0.1167, 0.7884, 0.7055], ["O", 0.8247, 0.1695, 0.9646], ["Ba", 0.2344, 0.2342, 0.8062], ["Ti", 0.6128, 0.2516, 0.7849], ["Ti", 0.3661, 0.5259, 0.8526], ["O", 0.9894, 0.4818, 0.6136], ["Ba", 0.8137, 0.4891, 0.6544], ["O", 0.4886, 0.4831, 0.6147], ["Ti", 0.1751, 0.0159, 0.9488], ["O", 0.8219, 0.221, 0.6567], ["O", 0.1509, 0.7047, 0.8915], ["Ba", 0.7026, 0.2268, 0.8579], ["O", 0.0794, 0.3883, 0.6643], ["Ba", 0.6234, 0.6792, 0.65], ["O", 0.7566, 0.1032, 0.7105], ["Ba", 0.2845, 0.8872, 0.8154], ["O", 0.2093, 0.0719, 0.9143], ["O", 0.337, 0.6703, 0.6145], ["Ba", 0.9315, 0.589, 0.7419], ["O", 0.6449, 0.6369, 0.9169], ["Ba", 0.3991, 0.8262, 0.9135], ["O", 0.7299, 0.9236, 0.754], ["Ti", 0.9197, 0.6822, 0.8102], ["Ti", 0.1727, 0.4954, 0.9489], ["O", 0.1706, 0.3388, 0.9658], ["O", 0.4976, 0.6987, 0.8687], ["O", 0.8466, 0.6845, 0.6136], ["O", 0.5056, 0.0053, 0.9653], ["Ba", 0.4547, 0.3442, 0.915], ["Ti", 0.5656, 0.8637, 0.8461], ["O", 0.9152, 0.7738, 0.6648], ["Ti", 0.6621, 0.6675, 0.9523], ["O", 0.8353, 0.1597, 0.6104], ["O", 0.0125, 0.4986, 0.9645], ["Ba", 0.5426, 0.1689, 0.713], ["Ti", 0.8875, 0.9133, 0.7777], ["O", 0.0138, 0.0082, 0.9651], ["O", 0.8556, 0.3955, 0.7029], ["O", 0.6571, 0.3248, 0.965], ["O", 0.1421, 0.3167, 0.6124], ["O", 0.9509, 0.933, 0.8758], ["O", 0.8214, 0.7199, 0.773], ["O", 0.6263, 0.1508, 0.9136], ["Ti", 0.6625, 0.1678, 0.9494], ["O", 0.7378, 0.1864, 0.8002], ["O", 0.1674, 0.9786, 0.6574], ["O", 0.3311, 0.1683, 0.9664], ["O", 0.0026, 0.8981, 0.8114], ["O", 0.9169, 0.9233, 0.7115], ["O", 0.7093, 0.9344, 0.6678], ["Ti", 0.659, 0.005, 0.7836], ["O", 0.4608, 0.5013, 0.8208], ["Ti", 0.6837, 0.0299, 0.6399], ["O", 0.6036, 0.7279, 0.7093], ["Ti", 0.7414, 0.9127, 0.712], ["O", 0.6682, 0.8698, 0.6135], ["O", 0.0546, 0.0718, 0.7639], ["Ti", 0.0161, 0.8607, 0.632], ["O", 0.7968, 0.9591, 0.8044], ["O", 0.5262, 0.2982, 0.663], ["O", 0.7658, 0.6996, 0.8374], ["Ba", 0.2678, 0.2732, 0.6557], ["Ti", 0.1532, 0.1917, 0.7337], ["O", 0.5143, 0.0139, 0.6117], ["Ti", 0.9932, 0.3278, 0.631], ["O", 0.4607, 0.1961, 0.8076], ["Ba", 0.292, 0.7887, 0.6537], ["O", 0.2101, 0.4945, 0.9139], ["O", 0.5174, 0.864, 0.8064], ["O", 0.6598, 0.8302, 0.9654], ["O", 0.3503, 0.1598, 0.6135], ["O", 0.0293, 0.1509, 0.8397], ["Ba", 0.8847, 0.6898, 0.8916], ["O", 0.0551, 0.6879, 0.7877], ["Ti", 0.0705, 0.9124, 0.6927], ["Ti", 0.0867, 0.569, 0.8651], ["O", 0.0018, 0.6529, 0.8424], ["O", 0.0608, 0.2728, 0.7154], ["O", 0.4645, 0.9402, 0.8589]]}, "definitions": "The barrier for holes is the channel's valence edge less the insulator's, and that for electrons is the insulator's conduction edge less the channel's. By our own rule, the glass's valence edge passes over one filled level for every 20 anions, which in oxides usually puts it 0.2 to 0.7 eV under the highest, and with nitrogen can put it further. Its conduction edge passes over up to as many empty levels that are spread over fewer than ten atoms.", "run_times": ["r²SCAN and HSE06 on the channel's crystal (8 atoms): 8 s on 16 vCPUs (Intel Xeon).", "melt, quench and vibrations of the glass with PET-MAD, 6 runs (99 atoms): 2,505 to 2,643 s each on 4 vCPUs (AMD EPYC).", "r²SCAN relaxation of the glass in the DFT code, 6 runs (99 atoms): 275 to 1,051 s each on 16 vCPUs (Intel Xeon).", "levels of the glass in the DFT code, once with HSE06 and twice with dielectric-dependent PBE0, 6 runs (99 atoms): 404 to 877 s each on 16 vCPUs (Intel Xeon).", "melt and quench of the insulator on the channel with PET-MAD, 10 runs (271 atoms): 1,144 to 1,421 s each on 16 vCPUs (AMD EPYC).", "r²SCAN relaxation of the stack in the DFT code, 10 runs (367 atoms): 264 to 917 s each on 16 vCPUs (Intel Xeon)."]}